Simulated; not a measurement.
{"formula": "CuH4P2O6", "space_group": "P2_1/c", "property": "relaxed structure and formation energy", "method": {"name": "r²SCAN", "program": "dft", "known_error": "On oxides and halides in our tests, it missed measured formation enthalpies by 0.07 eV per atom and volumes by 1% on average. Its competing phases and elements may have used any of our builds. Put on one zero, their energies agreed within 0.13 meV per atom in nine of ten, but about one magnetic run in fifty ended in another state."}, "notes": ["The hull is built from a list of measured and predicted phases of these elements, in the same method. Most of those were relaxed by a learned potential and then loosely by DFT, which in a few left the potential's cell as it was.", "In our tests the cohesive energies of 22 transition metals missed by 0.4 eV per atom on average, and a compound carries its elements' errors in proportion.", "The formation energy leaves out zero-point energy, which matters with so much hydrogen.", "A label such as H1 counts that element's sites, in the structure's order.", "The formation energy is relative to fcc Cu, H₂ molecules, black P (measured enthalpies usually start from red P or else from white P, which lies higher) and O₂ molecules.", "r²SCAN binds monovalent Cu in oxides too weakly against divalent Cu and the metal, by about 0.1 eV for each Cu atom in our test against measurement. So it makes Cu₂O unstable against CuO and Cu, though the real one is stable.", "Its gap is called direct or indirect in the zone of the magnetic cell, which is twice as large as the crystal's primitive cell and folds its bands.", "r²SCAN can choose the wrong magnetic order, or give one to a crystal that really has none."], "caution": "Some of these results are doubtful; see the notes after them.", "structure": {"cell": {"a": 7.506, "b": 9.961, "c": 7.426, "beta": 99.48}, "sites": [["Cu", "4e", 0.1932, 0.0823, 0.0701], ["H", "4e", 0.0115, 0.6212, 0.9195], ["H", "4e", 0.255, 0.6482, 0.3426], ["H", "4e", 0.3748, 0.0861, 0.4662], ["H", "4e", 0.4743, 0.6806, 0.633], ["P", "4e", 0.0362, 0.7034, 0.7734], ["P", "4e", 0.453, 0.0683, 0.7712], ["O", "4e", 0.027, 0.6161, 0.6031], ["O", "4e", 0.1011, 0.1843, 0.2537], ["O", "4e", 0.236, 0.7464, 0.3228], ["O", "4e", 0.3142, 0.0074, 0.877], ["O", "4e", 0.356, 0.1253, 0.585], ["O", "4e", 0.4007, 0.0316, 0.26]], "relaxed_in": "r²SCAN", "before_relaxation": {"source": "a measured one from the Crystallography Open Database", "space_group": "P2_1/c", "cell": {"a": 7.518, "b": 9.941, "c": 7.475, "beta": 99.72}, "sites": [["Cu", "4e", 0.1929, 0.0816, 0.0711], ["H", "4e", 0.025, 0.628, 0.914], ["H", "4e", 0.234, 0.679, 0.324], ["H", "4e", 0.338, 0.068, 0.503], ["H", "4e", 0.487, 0.683, 0.65], ["P", "4e", 0.0369, 0.7005, 0.7734], ["P", "4e", 0.4505, 0.0667, 0.7693], ["O", "4e", 0.0263, 0.6131, 0.6051], ["O", "4e", 0.1035, 0.1899, 0.2505], ["O", "4e", 0.2336, 0.7467, 0.3186], ["O", "4e", 0.3158, 0.0093, 0.8789], ["O", "4e", 0.3508, 0.1188, 0.5836], ["O", "4e", 0.4024, 0.0325, 0.2577]]}}, "values": {"formation_energy_eV_per_atom": -1.391, "energy_above_hull_meV_per_atom": 98, "cohesive_energy_eV_per_atom": 4.24, "band_gap_eV": 1.79, "gap_is_direct": true, "least_direct_gap_eV": 1.79, "density_g_per_cm3": 2.74, "volume_Å3_per_atom": 10.53, "magnetic_order": "antiferromagnetic", "kind_of_order_is_decided_in_this_method": true, "net_moment_μB_per_formula_unit": 0.0, "dimensions_of_bonding": 3, "is_polar": false, "nearest_neighbours_Å": {"H–O": 1.0, "H–P": 1.39, "P–O": 1.51, "Cu–O": 1.92}, "neighbours": {"Cu": "5 O (4 at 1.92 to 1.99 and 1 at 2.37 Å) [distorted CuO₅ square pyramid]", "H1 and H4": "1 P at 1.39 to 1.40 Å", "H2 and H3": "1 O at 1.00 Å, facing 1 O at 1.62 to 1.67 Å (O–H···O 172 to 176°)", "P1 and P2": "1 H at 1.39 to 1.40 Å and 3 O at 1.51 to 1.57 Å", "O1": "1 P at 1.53 Å and 2 Cu at 1.95 and 2.37 Å", "O2, O4 and O6": "1 P at 1.51 to 1.53 Å and 1 Cu at 1.92 to 1.99 Å (P–O–Cu 124 to 131°)", "O3 and O5": "1 H at 1.00 Å and 1 P at 1.56 to 1.57 Å"}, "shortest_distances_of_other_pairs_Å": {"Cu–Cu": 3.34}, "lowest_mixture_of_other_formulas": [{"formula": "H3PO4", "space_group": "P2_1/c", "share_of_atoms": 0.739, "formation_energy_eV_per_atom": -1.61, "structure_is_from": "the Materials Project"}, {"formula": "HPO3", "space_group": "Pbcm", "share_of_atoms": 0.154, "formation_energy_eV_per_atom": -1.88, "structure_is_from": "our own calculations"}, {"formula": "Cu2P", "space_group": "Fm-3m", "share_of_atoms": 0.092, "formation_energy_eV_per_atom": -0.123, "structure_is_from": "Alexandria"}, {"formula": "Cu", "share_of_atoms": 0.015}], "energy_above_that_mixture_meV_per_atom": 98}, "measured": ["The calculation began from the structure of COD 9007805 (Sghyar et al., Acta Crystallographica, Section C, 1990, doi:10.1107/S0108270189013703)."], "notes_on_the_results": {"notes": ["DFT reaches this structure both by itself and after a learned potential has taken the relaxation's first steps. No distortion of lower symmetry was looked for, except any that an order of spins or orbitals brings, so the crystal may be unstable against one.", "Through its 5 O, Cu shares an edge with 1 Cu, and corners with 5 P. Through its 3 O, P1 shares corners with 3 Cu. Through its 3 O, P2 shares corners with 2 Cu.", "The strongest bonds, judged by their lengths, form a three-dimensional network, which would be layers without the Cu–O bonds of 2.37 Å or more.", "Another structure of this formula, one from the Materials Project in space group P2_1/c too but with its atoms arranged differently, lies 46 meV per atom above the crystal.", "Without a U, the gap in r²SCAN of a compound with moments on an open d shell can be several times too narrow."]}, "run_times": {"relaxation_and_ground_state": ["The learned potential PET-MAD, first guess at the structure, which DFT may not use (52 atoms): 38 s on 4 vCPUs (AMD EPYC).", "r²SCAN single point, 22 runs (spin-polarised): from 11 s (52 atoms, 16 k-points, light settings) to 85 s (52 atoms, 80 k-points) on 16 vCPUs (AMD EPYC), summing to 8.6 min.", "r²SCAN single point (52 atoms, 16 k-points, light settings): 14 s on 4 vCPUs (AMD EPYC).", "r²SCAN relaxation, 2 runs (52 atoms, spin-polarised): 29 s (12 k-points, 9 steps) and 37 s (16 k-points, 10 steps) on 16 vCPUs (AMD EPYC).", "r²SCAN single point with band energies, 2 runs (104 atoms, 40 k-points, spin-polarised): 87 s (bands at 10 k-points) and 2.2 min (bands at 46 k-points) on 16 vCPUs (AMD EPYC).", "Together these used 3.6 vCPU-hours."]}}